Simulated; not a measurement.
{"formula": "LaTi2Ga4", "space_group": "I4/mmm", "property": "altermagnetism and spin splitting", "method": {"name": "r²SCAN", "program": "dft", "known_error": "Its classing of a given order agreed with a second analysis for all 137 antiferromagnets in our tests, so it is as sure as the calculated order and structure."}, "notes": ["The remaining notes are on the crystal's structure and ground state.", "r²SCAN can give a metal moments that are too large, or that the real one lacks, and can choose the wrong order."], "structure": {"cell": {"a": 6.842, "c": 5.628}, "sites": [["La", "2a", 0, 0, 0], ["Ti", "4d", 0, 0.5, 0.25], ["Ga", "8h", 0.309, 0.309, 0]], "relaxed_in": "r²SCAN", "starting_structure": "a calculated one from the Alexandria database"}, "values": {"is_altermagnet": false, "largest_spin_moment_within_a_sphere_μB": 0.97}, "ground_state": {"method": "r²SCAN", "program": "dft", "energy_above_hull_meV_per_atom": 102, "magnetic_order": "antiferromagnetic"}, "notes_on_the_results": {"notes": ["In the calculated order, spins are parallel out to 2.81 Å, and opposed in all of the Ti–Ti pairs at 4.84 Å and in all at 5.60 Å. The real crystal's pattern can be another.", "It isn't an altermagnet, since a translation takes one spin's atoms to the other's, which makes the two spins' bands the same at every k-point. None of the orders that were searched is one."]}}